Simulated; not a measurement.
{"what": "Modifying a surface, as before an etch: added HF, on hydroxylated monoclinic HfO₂(001), with 7.6 bridging OH per nm²", "coverage": "4 HF molecules in the cell, which is 3.8 per nm², or 1 for each (1×1) cell of the unreconstructed face", "series": "The coverage changes, through 1, 2, 4, 6 and 8 in the cell.", "method": "Plane-wave PAW DFT in our DFT code, with a smooth cutoff centred on 570 eV, a Γ-centred 2×2 mesh, a dipole correction, and Gaussian smearing of 0.02 eV, extrapolated to zero. Slabs and gases were relaxed in r²SCAN+rVV10. RPBE, rev-vdW-DF2 and HSE06 are single points on the r²SCAN+rVV10 structures and lattice, and of those only rev-vdW-DF2 has dispersion. The cell keeps the untreated lattice, so a modified layer can be strained. Energies have no zero-point, thermal or spin–orbit terms, and none is a barrier. Each slab's energy had a search for lower electronic states, spin-polarised ones included (a lighter one in HSE06). Each gas is the lowest of a few shapes, in each functional's own lowest spin, which needn't be the measured ground state.", "starting_surface": "Hf₃₂H₁₆O₇₂, over 105.5 Å². The slab was cut from the bulk crystal, with 4 trilayers, of which the lowest is held. Water was split on it, at places that were sought with the learned potential PET-MAD and ranked in r²SCAN+rVV10. Its back has the same ending, which is held too.", "search": "Basin hopping with short anneals, on the learned potentials PET-MAD-XS and PET-MAD-S (1.6), which have no spin, tried 10,483 structures, with the added atoms on the surface, in its bonds and beneath it. The lowest structures on like materials, at a lower coverage (repeated at other sites) and with other added elements were also tried here, first on a learned potential. The surface's own atoms could move, but none was added or lost. A structure didn't count if a molecule had come off (but for a hydride that hydrogen bonds hold), if two like added atoms had bonded, if one lay among the held atoms, or if it stood over 6 Å above the starting top. DFT calculated 17 of them and relaxed 8, with PET-MAD-S choosing the optimiser's steps. The lowest in this cell needn't be the real surface's form, nor one that it can reach.", "known_errors": "This surface's values haven't been checked against measurements. On elemental metals, r²SCAN+rVV10 overbound 14 measured adatoms by a mean 12% of their bonds (0.41 eV), and RPBE erred by 5%. Against nine measured enthalpies of reactions among main-group gases, the bare electronic energies were off by a mean 2% (0.16 eV) in r²SCAN+rVV10, 8% in RPBE, 5% in rev-vdW-DF2 and 2% in HSE06. Against four of tungsten's fluorides, which also lack spin–orbit coupling, r²SCAN+rVV10 overbound by a mean 7% (0.9 eV). Removal energies haven't been checked against measurements, and aren't etch rates. They can jump by several eV between coverages, with how well the hole heals. Of about 1,600 whose remaining atoms another calculation also reached, a fifth were over 10% lower with the rest in its lowest known form. RPBE's removal energies can be far below the others'. In one test each on Si, TiN and HfO₂, relaxing the slabs in RPBE at its own volume raised them by 1, 5 and 19% (up to 0.65 eV), which closed under a fifth of that difference. A second search, twice as hard and from another seed, ended over 0.05 eV a cell above or below the first in 3 of 78 plain overlayers, and in 33 of 76 rebuilt layers. Those 33 differed by a median 3% of the mean reaction energy (0.04 eV), and four by over 10%. On the same structures and one k-point, VASP differed from our DFT code by a mean 0.7% in both 173 reaction energies (0.01 eV) and 100 removal energies (0.03 eV).", "lowest_structure_in_r²SCAN+rVV10": "The added atoms lie on the surface, and break none of its back bonds. Still whole: 0 of the 4 HF.", "reaction_energies_eV (negative is downhill)": [{"reaction": "HF(g) → HF(surface, split or whole)", "mean_from_the_starting_surface": {"r²SCAN+rVV10": -1.67, "RPBE": -0.9, "rev-vdW-DF2": -1.41, "HSE06": -1.36}, "methods_on_its_sign": "they agree", "mean_from_2_to_4_in_the_cell": {"r²SCAN+rVV10": -1.54, "RPBE": -0.82, "rev-vdW-DF2": -1.29, "HSE06": -1.26}}], "taking_off_an_atom": {"about": "The energy to take one atom of the surface into the gas, alone or with ligands from within 5 Å. PET-MAD-S ranked up to 12 unlike atoms that have enough within that reach, mostly with only their own and the nearest others, and DFT relaxed what the easiest of those left behind. That had no further search, so each value is an upper bound on its reaction's energy in this cell. A lone atom was taken from a modified site. Bonds and moves are net changes, since a like atom can drop into the hole. Only these products were tried.", "from_this_surface": [{"leaves_as": "HfF₄(g)", "its_unpaired_electrons_in_r²SCAN+rVV10": 0, "energy_eV": {"r²SCAN+rVV10": 6.55, "RPBE": 3.05, "rev-vdW-DF2": 5.43, "HSE06": 5.17}, "methods_on_the_sign": "they agree", "bonds_cut": {"Hf–O": 7, "Hf–F": 4}, "its_ligands": "It had none of its 4 ligands, and took 4 from other atoms.", "atoms_tried": 1, "largest_move_of_the_rest_Å": 1.64}, {"leaves_as": "H₂O(g)", "its_unpaired_electrons_in_r²SCAN+rVV10": 0, "energy_eV": {"r²SCAN+rVV10": 1.49, "RPBE": 0.59, "rev-vdW-DF2": 1.23, "HSE06": 1.17}, "methods_on_the_sign": "they agree", "bonds_cut": {"Hf–O": 2, "O–H": 1}, "net_bonds_gained_by_the_rest": {"Hf–F": 1}, "its_ligands": "It had 1 of its 2 ligands, and took 1 from other atoms.", "atoms_tried": 5, "largest_move_of_the_rest_Å": 2.23}]}, "the_modified_layer": {"about": "All in r²SCAN+rVV10, as means over each group. For the surface's own atoms, two numbers are the values before and after the modification. Bonds are judged by distance. A back bond joins two of the starting surface's atoms, other than H and terminal groups, and counts as broken once it's 25% longer or another atom has gone into it. ICOHP (more negative for a stronger covalent bond, and not a bond energy) and the bond order ICOBI come from our DFT code's own, still provisional projection, and compare only between bonds of the same elements. Bader's charges are left out where their basins are in doubt. Löwdin's depend on the projection, and show only trends.", "added_atoms": [{"atoms": "4 F, bonded to 1 Hf", "height_over_those_Å": 1.78, "Bader_charge_e": -0.77, "Löwdin_charge_e": -0.53, "F–Hf": {"length_Å": 1.991, "ICOHP_eV": -5.84, "ICOBI": 0.65}}, {"atoms": "4 H, bonded to 1 O", "height_over_those_Å": 0.94, "Bader_charge_e": 0.62, "Löwdin_charge_e": 0.43, "H–O": {"length_Å": 0.964, "ICOHP_eV": -9.21, "ICOBI": 0.78}}], "lowest_and_highest_added_atom_over_the_starting_top_Å": [0.21, 0.22], "mean_distance_to_the_nearest_like_added_atom_Å": {"F": 5.09, "H": 5.09}, "the_surface's_atoms": [{"atoms": "4 Hf, bonded to 1 F of the added atoms", "rise_Å": 0.12, "Bader_charge_e": [2.69, 2.77], "change_of_Löwdin_charge_e": 0.08, "back_bonds_an_atom": {"before": 6.0, "kept": 6.0}, "kept_back_bonds": {"to": "O", "length_Å": [2.093, 2.152], "ICOHP_eV": [-5.05, -4.31], "ICOBI": [0.62, 0.504]}}, {"atoms": "4 O, bonded to 1 H of the added atoms", "rise_Å": 0.02, "Bader_charge_e": [-1.28, -1.28], "change_of_Löwdin_charge_e": 0.02, "back_bonds_an_atom": {"before": 2.0, "kept": 2.0}, "kept_back_bonds": {"to": "Hf", "length_Å": [1.985, 2.127], "ICOHP_eV": [-6.67, -4.44], "ICOBI": [0.88, 0.508]}}], "broken_back_bonds_in_the_cell": 0}, "levels_eV": {"about": "The edges are the highest filled and lowest empty levels on the mesh, from the vacuum over the top face. The whole slab's are often states of its untreated back. They are a thin slab's, which may be surface states, and aren't the bulk's ionisation energy or electron affinity.", "edges": {"r²SCAN+rVV10": {"before": {"whole_slab": [-7.09, -2.26]}, "after": {"whole_slab": [-7.29, -2.58]}}, "HSE06": {"before": {"whole_slab": [-7.82, -1.85]}, "after": {"whole_slab": [-8.06, -2.2]}}}, "rise_of_the_vacuum_level_over_the_held_atoms'_potential": {"r²SCAN+rVV10": 0.19, "RPBE": 0.22, "rev-vdW-DF2": 0.17, "HSE06": 0.23}}, "other_structures": {"others_that_r²SCAN+rVV10_relaxed_to_within_0.01_to_0.2_eV_a_cell": 0, "some_with_other_sites_or_bonds (which needn't be the next lowest)": [{"r²SCAN+rVV10_energy_above_this_one_eV_a_cell": 0.29, "added_atoms": "4 H bonded to 1 O; 3 F bonded to 1 Hf; 1 F bonded to 2 Hf. Broken bonds of the surface's own: 1."}]}, "structure": {"about": "Relaxed in r²SCAN+rVV10, in Cartesian Å, and without its 76 deepest atoms.", "cell": [[10.179, 0.0, 0.0], [0.0, 10.368, 0.0], [0.0, 0.0, 31.0]], "added": ["F 9.49 0.88 13.69", "F 4.40 0.88 13.69", "F 4.40 6.07 13.69", "F 9.49 6.07 13.69", "H 7.28 1.32 13.68", "H 2.19 1.32 13.68", "H 7.28 6.50 13.68", "H 2.19 6.50 13.68"], "others": ["H 3.50 3.15 13.43", "H 8.59 3.15 13.43", "H 8.59 8.34 13.43", "H 3.50 8.34 13.43", "O 7.96 8.88 12.94", "O 2.87 8.88 12.94", "O 2.87 3.69 12.94", "O 7.96 3.69 12.94", "H 0.96 10.00 12.82", "H 6.05 10.01 12.82", "H 6.05 4.82 12.82", "H 0.96 4.82 12.82", "O 2.07 1.16 12.74", "O 7.16 1.16 12.74", "O 7.16 6.34 12.74", "O 2.07 6.34 12.74", "O 0.45 9.45 12.20", "O 0.45 4.26 12.20", "O 5.54 4.26 12.20", "O 5.54 9.45 12.20", "Hf 8.88 0.22 11.91", "Hf 3.79 0.22 11.91", "Hf 3.79 5.41 11.91", "Hf 8.88 5.41 11.91", "Hf 1.64 2.76 11.41", "Hf 6.73 2.76 11.41", "Hf 6.73 7.95 11.41", "Hf 1.64 7.95 11.41", "O 10.08 1.70 11.14", "O 4.99 1.70 11.14", "O 4.99 6.88 11.14", "O 10.08 6.88 11.14", "O 8.28 9.13 10.43", "O 3.19 3.95 10.43", "O 8.28 3.95 10.43", "O 3.19 9.13 10.43", "O 2.68 1.26 10.24", "O 7.77 1.26 10.24", "O 2.68 6.44 10.24", "O 7.77 6.44 10.24", "O 0.86 8.67 9.56", "O 0.86 3.48 9.56", "O 5.95 3.48 9.56", "O 5.95 8.66 9.56"]}, "run_times": ["r²SCAN+rVV10 relaxation of the starting surface in our DFT code, with other functionals' single points (120 atoms): 681 s on 16 vCPUs (AMD EPYC).", "r²SCAN+rVV10 relaxations of a gas in our DFT code, with other functionals' single points, 3 runs (2 to 5 atoms): 202 to 1,851 s each on 8 vCPUs (AMD EPYC).", "r²SCAN+rVV10 relaxations with the treatment undone, in our DFT code (120 atoms): 174 s on 16 vCPUs (Intel Xeon).", "HSE06 single points in our DFT code, from r²SCAN+rVV10's states, 2 runs (120 to 125 atoms): 62 to 125 s each on one H200.", "basin hopping on the learned potentials PET-MAD-XS and PET-MAD-S (1.6), 2 runs (128 atoms): 2,653 to 3,159 s each on 16 vCPUs (AMD EPYC).", "r²SCAN+rVV10 relaxations of a coverage's candidates in our DFT code, with other functionals' single points, 2 runs (128 atoms): 1,178 to 2,393 s each on 16 vCPUs (AMD EPYC, Intel Xeon 6975P-C).", "relaxations with a learned potential, and not DFT, 3 runs (128 atoms): 2 s each on one shared H100.", "r²SCAN+rVV10 relaxations of the surfaces that products leave behind, in our DFT code, with other functionals' single points (125 atoms): 1,614 s on 16 vCPUs (AMD EPYC)."]}